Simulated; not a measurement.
{"formula": "BaPd2In3", "space_group": "Cmcm", "property": "optical response and colour of a metal", "method": {"name": "r²SCAN", "program": "dft", "known_error": "In our tests on 21 metals, its reflectance near 633 nm missed the measured one by 4 percentage points in the median, but by 19 to 28 in copper, TiN and AuAl₂, and in an earlier test by 38 in VN."}, "notes": ["The spectrum is that of independent particles, without local fields or spin–orbit coupling. The free electrons' damping isn't calculated, but taken as 0.1 eV. The transitions between bands are smeared by 0.1 eV, and their lifetimes, which would smooth peaks and dips, are left out.", "A reflectance is a flat surface's at normal incidence, and the colour is that of its mirror reflection in daylight. They and ε are means over polarisations. The film is free-standing and has that mean ε, and the sunlight is AM1.5G. The sphere is far smaller than the wavelength, and a value for a range is a mean over photon energy.", "The lowest plasmon is taken as the first energy at which ε₁ rises through zero with an ε₂ under 2, or under 5 if that zero is sharp. The strongest peak of energy loss can lie far higher. Over 8 eV ε₁ often grazes zero, so the plasmon can be many eV wide, and another zero could have counted. Its energy hasn't been tested against measurement."], "values": {"unscreened_plasma_energy_of_free_electrons_eV": 3.64, "least_unscreened_plasma_energy_over_polarisations_eV": 3.43, "polarisation_of_plasmon_and_onset": "none, as they are those of the mean ε", "lowest_plasmon_eV": 10.52, "interband_onset_eV": null, "reflectance_percent": {"450 nm": 49, "550 nm": 54, "633 nm": 56, "650 nm": 56}, "permittivity_at_633_nm": {"ε1": -3.7, "ε2": 16}, "interband_ε2": {"0.5 eV": 65, "0.75 eV": 45, "1 eV": 24, "1.25 eV": 20, "1.5 eV": 20, "2 eV": 15, "3 eV": 10, "5 eV": 5.2}, "plasmonic_quality_−ε1/ε2_at_633_nm": 0.23, "colour_CIELAB": {"L*": 78, "a*": 0, "b*": 4, "C*": 4}, "sunlight_absorbed_by_an_opaque_piece_percent": 41, "daylight_through_a_10_nm_film_percent": 31, "width_of_hyperbolic_range_eV": 0.0, "absorption_of_a_small_sphere_in_water_um2_per_um3": {"400 to 700 nm": 21, "700 to 1350 nm": 6.6}, "mean_interband_ε2_from_800_to_2500_nm": 32}, "structure": {"cell": {"a": 11.312, "b": 8.794, "c": 5.83}, "sites": [["Ba", "4c", 0, 0.1514, 0.25], ["Pd", "8e", 0.2945, 0, 0], ["In", "4c", 0, 0.5557, 0.25], ["In", "8g", 0.1918, 0.7786, 0.25]], "relaxed_in": "r²SCAN", "starting_structure": "a calculated one from the Alexandria database"}, "ground_state": {"method": "r²SCAN", "program": "dft", "energy_above_hull_meV_per_atom": 9, "magnetic_order": "none"}, "notes_on_the_results": {"notes": ["The free electrons' plasma energy is 3.64 eV (3.8 along a, 3.7 along b and 3.4 along c). With the transitions between bands, the lowest plasmon lies at 10.52 eV, where the mean ε₁ rises through zero and ε₂, with the free electrons' part, is 1.0.", "The mean ε₂ of the transitions between bands is already over 1 at 0.3 eV, the lowest energy that is looked at, so no onset is given. A clear window, in which it stays under 1 just above the plasmon, is looked for only where the plasmon lies under 5 eV.", "At 633 nm, by axis, ε is −7.4 + 17i along a, −6.8 + 16i along b and 3.0 + 16i along c. Depending on the polarisation, it reflects 61% along a, 60% along b and 47% along c, a contrast of 14 points.", "The absorption of a small sphere of it in water has no strong, clear peak between 0.5 and 5 eV, but rises to 85 μm² per μm³ by 5 eV. The sphere's plasmon needs ε₁ near −3.5 and a small ε₂.", "From 1.25 eV to 2.53 eV, ε₁ is negative for one polarisation and positive for another, and that is the widest of several such stretches. But to count as hyperbolic it has to be larger in size than ε₂ in both, and no such range is 0.05 eV wide. Within that stretch it comes nearest at 2.20 eV, where ε is −7.2 + 13i along a, −5.2 + 12i along b and 3.5 + 15i along c."]}, "run_times": {"this_property": ["r²SCAN single point with independent-particle optics (12 atoms, 200 k-points, 100-point k-mesh for the optics, 198 bands, k·p interpolation between the k-points): 2.9 min on 4 vCPUs (AMD EPYC)."]}}